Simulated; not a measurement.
{"formula": "Ca3Ga4Ge2", "space_group": "C2/m", "property": "surface energy and work function", "of": {"face": "(1 0 0)", "terminations": ["Ca, with Ga at 0.74 Å beneath it as cut", "Ge, with Ga at 1.00 Å beneath it as cut"]}, "method": {"name": "r²SCAN on a slab", "program": "dft", "known_error": "In our r²SCAN tests, work functions were 0.2 eV too low on average and up to 0.7 (37 faces of 16 crystals), and five elements' mean surface energies within 21% of measurement; compounds' are untested."}, "notes": ["The surface stress is rough: in our test on one face of a metal, it went from 0.8 to 1.9 N/m with the mesh and the thickness.", "The cut breaks 22.5 Ca–Ga (3.12 to 3.47 Å), 11.3 Ca–Ge (3.17 to 3.44 Å) and 2.8 Ga–Ge (2.46 Å) bonds per nm², for the two new faces together.", "The slab's two sides differ, so its energy and stress are their means, and any pair of numbers is in the order of the terminations.", "The slab is bare and stoichiometric. A learned potential (PET-OMat) chose its cut and starting positions, from which r²SCAN relaxed it, with its middle held. A reconstruction may have been missed, and no other thickness was tried."], "structure": {"cell": {"a": 11.487, "b": 4.191, "c": 8.483, "beta": 98.31}, "sites": [["Ca", "2a", 0, 0, 0], ["Ca", "4i", 0.3284, 0, 0.3366], ["Ga", "4i", 0.0316, 0, 0.3687], ["Ga", "4i", 0.2634, 0, 0.9354], ["Ge", "4i", 0.3802, 0, 0.7142]], "relaxed_in": "r²SCAN", "starting_structure": "a calculated one from the Alexandria database", "slab": {"atoms": 27, "thickness_A": 17.0, "surface_cell": {"a": 4.19, "b": 8.48, "gamma": 90.0}}}, "values": {"mean_surface_energy_J_per_m2": 0.95, "work_function_eV": [2.98, 4.51], "mean_tensile_surface_stress_averaged_over_directions_N_per_m": 0.1, "outer_atoms_move_out_from_slab_middle_A": [{"Ca": -0.23}, {"Ge": -0.41}]}, "ground_state": {"method": "r²SCAN", "program": "dft", "energy_above_hull_meV_per_atom": 4, "magnetic_order": "none"}, "notes_on_the_results": {"notes": ["Another cut of this face gives 0.96 J/m², as the mean of its two sides.", "Another cut of this face gives 0.94 J/m²."]}, "run_times": {"this_property": ["The learned potential PET-OMat, first guess at the structure, which DFT may not use (9 atoms): 12 s on 4 vCPUs (AMD EPYC).", "The learned potential PET-OMat, screening and relaxations of candidate slabs, 3 runs (at most 112 atoms): from 58 s (1 face) to 5.0 min (15 faces) on 16 vCPUs (AMD EPYC), summing to 7.3 min.", "r²SCAN relaxation in a fixed cell, 7 runs (cell with vacuum): from 53 s (18 atoms, 81 k-points, 6 steps) to 5.7 min (54 atoms, 18 k-points, 6 steps) on 16 vCPUs, summing to 18 min.", "r²SCAN single point, 12 runs: from 16 s (18 atoms, 169 k-points, cell with vacuum) to 5.6 min (54 atoms, 39 k-points, cell with vacuum) on 16 vCPUs, summing to 20 min.", "Together these used 12 vCPU-hours.", "These runs were for 7 cuts of its faces together."]}}